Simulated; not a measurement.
{"material": "amorphous Si₅₆Y₃₆Al₈ oxide", "family": "silicate glasses and oxynitrides", "design": {"base": "Si", "second": "Y", "second_percent": 36, "third": "Al", "third_percent": 8, "fourth": null, "fourth_percent": 0, "nitrogen": 0}, "nominal_atomic_percent": {"Al": 2.88, "O": 64.03, "Si": 20.14, "Y": 12.95}, "method": "One cell of this glass, which learned potentials quenched from the melt and DFT then relaxed. One cell's values scatter about the glass's. Springs kept the hot anions from pairing. So fast a quench leaves more disorder than a real glass has, and the composition may really crystallise or unmix. VASP then calculated the cells in r²SCAN+rVV10 at one k-point, without spin. A cell counts as relaxed if no force is over 0.15 eV/Å. A learned potential proposes how the ions follow a strain or a field, and directions in which it slides are pinned. That can leave one cell's modulus a fifth too high. The moduli are Voigt's averages, an upper bound. Neighbours are counted within 1.32 times the cation's usual distance to its three nearest anions, and their means are over the cations. The mean bond length averages each kind of bond's median. The formation energy is from the elements' crystals and molecules, whose runs had their own cutoff and k-meshes, with no correction. The electrons' responses are plain r²SCAN's. The spectrum is of independent electrons on a finer mesh, with the empty bands raised by HSE06's shift. Tauc's line is fitted where α is 30,000 to 200,000 per cm, and no gap is given where it ends well below the cells' lowest transitions. The index is at 633 nm, from ε∞ in a finite field, with that spectrum's dispersion.", "check_against_measurements": {"summary": "Against measurements on dense films and bulk glasses of oxides and oxynitrides, this method's mean error, and its root-mean-square error in a change, were: density 1% low and 5% (45 cases); Young's modulus 18% low and 21% (29 cases); index 1% high and 3% (34 cases); dielectric constant κ 3% low and 37% (76 cases); Tauc gap 13% low and 23% (31 cases, and 1 with no value). Over amorphous materials of all sorts, they were 1% high and 2% for 50 bond lengths, and 1% high and 13% for 53 coordination numbers. No formation energy or thermal conductivity was compared.", "properties": {"density": {"bar": "met", "least_change_taken_as_resolved": "12%"}, "Young's modulus": {"bar": "missed, with an error in a change of 21% (23% among films), against a bar of 11% and 64% for predicting no change", "least_change_taken_as_resolved": "26%"}, "refractive index": {"bar": "missed, with an error in a change of 4.1% among films, against a bar of 3.5% and 19% for predicting no change", "least_change_taken_as_resolved": "7%"}, "dielectric constant κ": {"bar": "missed, with an error in a change of 37% (45% among films), against a bar of 15% and 90% for predicting no change", "least_change_taken_as_resolved": "57%"}, "Tauc gap": {"bar": "missed, with an error in a change of 23%, against a bar of 9% and 39% for predicting no change", "least_change_taken_as_resolved": "26%"}, "mean bond length": {"bar": "missed, with an error in a change of 2.7% among films, against a bar of 2% and 22% for predicting no change", "least_change_taken_as_resolved": "4%"}, "mean coordination number": {"bar": "missed, with an error in a change of 13% (15% among films), against a bar of 10% and 69% for predicting no change", "least_change_taken_as_resolved": "17%"}}}, "atoms_in_the_cell": {"Al": 3, "O": 64, "Si": 20, "Y": 13}, "density_g_per_cm3": 3.483, "youngs_modulus_gpa": 58.689, "mean_coordination": 4.833, "mean_bond_length_angstrom": 1.956, "formation_energy_ev_per_atom": -3.287, "static_dielectric_constant": 9.118, "refractive_index": 1.691, "tauc_gap_ev": 6.368, "bulk_modulus_gpa": 63.023, "shear_modulus_gpa": 21.821, "electronic_dielectric_constant": 2.81, "hse06_gap_between_levels_at_gamma_ev": 5.736, "failures": [], "structure_from_the_learned_potential": {"cubic_cell_side_angstrom": 11.07, "positions_angstrom": {"Al": [[9.132, 9.14, 9.062], [3.144, 1.579, 0.862], [7.724, 10.338, 5.106]], "O": [[6.543, 0.542, 4.638], [5.193, 7.499, 4.802], [4.808, 5.012, 3.544], [1.925, 6.582, 3.638], [6.23, 7.854, 10.073], [0.169, 6.22, 7.006], [10.861, 9.063, 2.544], [2.147, 1.604, 10.457], [7.278, 1.244, 0.939], [6.185, 4.414, 1.362], [9.779, 0.606, 1.399], [9.288, 2.155, 7.52], [8.533, 7.263, 4.226], [1.896, 7.738, 8.522], [6.599, 2.494, 9.792], [9.063, 0.156, 5.821], [4.386, 3.311, 8.815], [0.415, 5.853, 9.593], [4.745, 2.084, 0.401], [0.696, 4.764, 2.241], [2.32, 8.547, 1.448], [9.189, 6.289, 1.984], [5.188, 7.695, 7.466], [4.335, 5.23, 6.701], [5.851, 11.065, 10.177], [4.505, 6.737, 0.83], [8.101, 7.846, 8.369], [7.611, 4.87, 3.592], [6.351, 5.705, 8.577], [10.629, 1.076, 10.122], [0.321, 7.393, 0.501], [2.411, 2.728, 1.918], [4.248, 9.286, 2.941], [6.56, 8.204, 1.633], [4.424, 9.197, 0.226], [1.488, 4.399, 4.904], [2.709, 4.834, 0.412], [9.287, 9.696, 10.749], [6.021, 2.837, 3.605], [9.082, 3.265, 0.929], [4.839, 9.802, 6.187], [7.204, 8.907, 5.993], [6.738, 3.282, 7.385], [0.508, 1.488, 4.43], [8.543, 9.976, 3.641], [3.362, 1.819, 4.369], [3.146, 0.084, 1.687], [0.497, 3.428, 0.153], [2.239, 10.858, 5.405], [5.138, 1.151, 7.766], [10.855, 8.948, 5.673], [9.106, 4.6, 6.831], [10.334, 5.472, 4.245], [10.567, 8.326, 8.392], [0.654, 10.121, 0.34], [8.756, 10.635, 8.285], [3.964, 6.063, 9.272], [0.125, 0.295, 7.417], [8.025, 2.712, 5.338], [0.872, 2.923, 8.665], [2.109, 2.426, 6.404], [8.283, 6.079, 10.328], [8.456, 1.796, 3.119], [2.963, 10.57, 8.407]], "Si": [[0.865, 5.39, 3.773], [8.675, 1.858, 1.514], [5.635, 8.385, 6.014], [7.265, 1.96, 4.169], [1.936, 1.399, 5.112], [0.675, 2.257, 10.1], [9.607, 0.535, 7.325], [10.323, 10.91, 0.079], [6.13, 1.369, 10.902], [8.885, 5.87, 3.502], [7.3, 6.808, 9.334], [1.651, 3.929, 1.232], [5.53, 7.961, 0.465], [5.746, 2.521, 8.391], [6.189, 4.352, 2.937], [3.553, 9.641, 1.532], [0.467, 6.958, 8.423], [8.25, 3.251, 6.821], [0.676, 8.746, 1.256], [4.857, 6.106, 7.926]], "Y": [[1.34, 9.612, 7.202], [9.45, 7.447, 6.22], [3.661, 3.946, 5.13], [10.607, 10.569, 4.208], [3.989, 7.029, 3.135], [2.895, 1.659, 8.299], [4.87, 4.481, 10.765], [8.614, 8.483, 2.165], [2.378, 6.854, 10.576], [4.994, 10.044, 8.535], [4.329, 10.926, 4.418], [9.94, 5.215, 0.263], [0.19, 3.961, 6.806]]}}, "structure_relaxed_by_dft": {"cubic_cell_side_angstrom": 11.04, "positions_angstrom": {"Al": [[9.12, 9.121, 9.02], [3.142, 1.58, 0.904], [7.698, 10.303, 5.092]], "O": [[6.515, 0.523, 4.609], [5.176, 7.425, 4.763], [4.773, 4.97, 3.491], [1.897, 6.599, 3.669], [6.188, 7.88, 9.969], [0.208, 6.199, 6.974], [10.836, 9.04, 2.546], [2.164, 1.602, 10.46], [7.274, 1.196, 1.002], [6.228, 4.418, 1.337], [9.792, 0.595, 1.416], [9.329, 2.185, 7.46], [8.449, 7.267, 4.224], [1.914, 7.715, 8.507], [6.621, 2.449, 9.823], [9.026, 0.165, 5.808], [4.403, 3.269, 8.852], [0.423, 5.812, 9.559], [4.754, 2.071, 0.475], [0.67, 4.765, 2.271], [2.306, 8.494, 1.459], [9.123, 6.279, 1.981], [5.114, 7.661, 7.42], [4.317, 5.168, 6.685], [5.813, 11.015, 10.196], [4.543, 6.722, 0.812], [8.08, 7.852, 8.287], [7.567, 4.856, 3.616], [6.341, 5.709, 8.524], [10.616, 1.071, 10.098], [0.302, 7.339, 0.511], [2.388, 2.724, 1.951], [4.27, 9.226, 2.89], [6.569, 8.295, 1.534], [4.346, 9.156, 0.162], [1.457, 4.388, 4.907], [2.705, 4.849, 0.478], [9.263, 9.664, 10.72], [6.008, 2.797, 3.538], [9.062, 3.247, 0.941], [4.713, 9.744, 6.11], [7.112, 8.917, 5.99], [6.772, 3.308, 7.465], [0.466, 1.534, 4.429], [8.52, 9.951, 3.627], [3.339, 1.816, 4.34], [3.126, 0.072, 1.713], [0.5, 3.431, 0.167], [2.186, 10.816, 5.313], [5.185, 1.137, 7.746], [10.814, 8.922, 5.652], [9.092, 4.63, 6.796], [10.28, 5.525, 4.259], [10.552, 8.288, 8.375], [0.664, 10.066, 0.327], [8.765, 10.645, 8.286], [3.951, 6.01, 9.253], [0.16, 0.281, 7.363], [7.91, 2.719, 5.359], [0.897, 2.909, 8.654], [2.119, 2.402, 6.391], [8.268, 6.141, 10.284], [8.482, 1.791, 3.157], [2.981, 10.542, 8.359]], "Si": [[0.836, 5.403, 3.795], [8.677, 1.84, 1.546], [5.561, 8.352, 5.968], [7.241, 1.941, 4.158], [1.907, 1.399, 5.084], [0.692, 2.253, 10.094], [9.615, 0.547, 7.292], [10.308, 10.872, 0.08], [6.126, 1.34, 10.933], [8.82, 5.877, 3.505], [7.278, 6.827, 9.264], [1.631, 3.932, 1.267], [5.517, 7.976, 0.407], [5.774, 2.497, 8.417], [6.175, 4.326, 2.911], [3.53, 9.599, 1.506], [0.485, 6.928, 8.4], [8.24, 3.274, 6.812], [0.667, 8.696, 1.258], [4.83, 6.072, 7.897]], "Y": [[1.38, 9.56, 7.134], [9.443, 7.385, 6.188], [3.635, 3.926, 5.092], [10.583, 10.561, 4.198], [3.955, 6.987, 3.103], [2.909, 1.65, 8.286], [4.857, 4.472, 10.767], [8.594, 8.487, 2.134], [2.383, 6.838, 10.548], [5.013, 10.013, 8.494], [4.302, 10.9, 4.339], [9.894, 5.213, 0.261], [0.203, 3.933, 6.805]]}}, "run_times": ["melt and quench on the learned potential PET-MAD-S 1.6 (with VASP's single points, to correct its pressure), 6 runs (100 to 103 atoms): 6,414 to 7,194 s each on 4 vCPUs (AMD EPYC).", "r²SCAN+rVV10 relaxation in VASP, 6 runs (100 to 103 atoms): 290 to 857 s each on 16 vCPUs (AMD EPYC).", "r²SCAN response to a field in VASP, 4 runs (100 atoms): 995 to 1,734 s each on 16 vCPUs (AMD EPYC, Intel Xeon).", "r²SCAN+rVV10 force constants in VASP, 4 runs (100 atoms): 445 to 740 s each on 16 vCPUs (AMD EPYC).", "r²SCAN+rVV10 elastic constants in VASP, with no result: 1,531 s on 16 vCPUs (AMD EPYC).", "HSE06 levels in VASP, 4 runs (100 atoms): 155 to 245 s each on 16 vCPUs (AMD EPYC).", "r²SCAN optical spectrum in VASP, 4 runs (100 atoms): 671 to 1,006 s each on 16 vCPUs (AMD EPYC).", "r²SCAN+rVV10 elastic constants in VASP, 5 runs (100 to 103 atoms): 727 to 1,277 s each on 16 vCPUs (AMD EPYC)."]}